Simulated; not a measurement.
{"formula": "Cu3Zn(OH)6Cl2", "space_group": "P-3m1", "property": "one free layer's structure and bands, and the energy to peel it off the crystal", "method": {"name": "r²SCAN+rVV10, with HSE06 for the gap that is marked so", "program": "dft", "known_error": "Layers with moments or a Hubbard U are all but untested against measurement, and in our tests of r²SCAN+rVV10 on others its exfoliation energies lay within the wide scatter of measurements for three crystals and 35% under the one measurement for a fourth, the gaps of 11 monolayers were on average a fifth narrower than tunnelling spectra give on a substrate (which itself narrows them), and the ionisation energies of three dichalcogenides were within 0.15 eV of the usual values on a substrate, so that with the narrow gaps their affinities came out 0.4 to 0.6 eV too large, while wide-gap BN's ionisation energy was 1.5 eV too small. Those tests were all without HSE06."}, "notes": ["The layers touch through hydrogen atoms and may be held by hydrogen bonds, which hold none of the crystals in our tests.", "The layer's values leave out spin–orbit coupling.", "The free layer keeps the order of spins that it has within the crystal, and no other was tried.", "The shortest contact between the crystal's layers is H–Cl.", "The layer was relaxed with about 14 Å of vacuum between its images, keeping its symmetry, and wasn't tested for distortions or unstable vibrations. Its cell is converged to about 0.3% by its stress, with any steps made between relaxations in fixed cells.", "The space group and the ground state are the bulk crystal's, as are the sizes of the errors in the later notes, though their warnings about the method hold for the layer too.", "The remaining notes are on the crystal's structure and ground state.", "Without a U, the gap in r²SCAN+rVV10 of a compound with moments on an open d shell can be several times too narrow.", "r²SCAN+rVV10 can choose the wrong magnetic order, or give one to a crystal that really has none."], "caution": "Some of these results are doubtful; see the notes after them.", "structure": {"free_layer": {"layer_group_in_its_standard_setting": "p-3m1", "cell": {"a": 6.235, "b": 6.235, "gamma": 120.0}, "columns": ["element", "x", "y", "height_Å", "moment_within_its_sphere_μB"], "atoms": [["Cu", 0.0, 0.5, 0.0, 0.71], ["Cu", 0.5, 0.0, 0.0, 0.71], ["Cu", 0.5, 0.5, 0.0, 0.71], ["Zn", 0.0, 0.0, 0.0, 0.0], ["O", 0.1756, 0.3512, -0.903, 0.06], ["O", 0.1756, 0.8244, -0.903, 0.06], ["O", 0.6488, 0.8244, -0.903, 0.06], ["O", 0.3512, 0.1756, 0.903, 0.06], ["O", 0.8244, 0.1756, 0.903, 0.06], ["O", 0.8244, 0.6488, 0.903, 0.06], ["H", 0.1828, 0.3656, -1.863, 0.0], ["H", 0.1828, 0.8172, -1.863, 0.0], ["H", 0.6344, 0.8172, -1.863, 0.0], ["H", 0.3656, 0.1828, 1.863, 0.0], ["H", 0.8172, 0.1828, 1.863, 0.0], ["H", 0.8172, 0.6344, 1.863, 0.0], ["Cl", 0.6667, 0.3333, -2.011, 0.01], ["Cl", 0.3333, 0.6667, 2.011, 0.01]], "relaxed_in": "r²SCAN+rVV10"}, "bulk_crystal": {"cell": {"a": 6.235, "c": 5.693}, "sites": [["Cu", "3e", 0.5, 0, 0], ["Zn", "1a", 0, 0, 0], ["O", "6i", 0.1769, 0.8231, 0.1566], ["H", "6i", 0.1979, 0.8021, 0.3232], ["Cl", "2d", "1/3", "2/3", 0.6292]], "relaxed_in": "r²SCAN+rVV10", "starting_structure": "a calculated one from the Open Quantum Materials Database"}}, "values": {"exfoliation_energy_meV_per_Å2": 43.4, "exfoliation_energy_meV_per_atom": 81, "layer_band_gap_eV": 0.95, "layer_gap_is_direct": null, "layer_least_direct_gap_within_one_spin_eV": 1.03, "layer_least_direct_gap_at": "M", "layer_band_gap_hse06_eV": 3.5, "layer_ionisation_energy_eV": 5.5, "layer_electron_affinity_eV": 4.55, "layer_magnetic_order": "ferromagnetic", "layer_net_moment_μB_per_formula_unit": 3.0, "layer_thickness_between_outermost_nuclei_Å": 4.02, "layer_strain_when_freed_percent": 0.0, "layer_spacing_in_the_crystal_Å": 5.69, "shortest_contact_between_layers_Å": 2.27}, "ground_state": {"method": "r²SCAN+rVV10", "program": "dft", "energy_above_hull_meV_per_atom": 6, "magnetic_order": "ferromagnetic", "kind_of_order_is_decided_in_this_method": false}, "notes_on_the_results": {"notes": ["The layer's gap comes out indirect, with its valence top at Γ and its conduction bottom at M, but by under 0.1 eV, too little for the method to settle.", "In HSE06, by the DFT code, at the same positions and without spin–orbit coupling, the layer's gap is 3.50 eV. The crystal's gap in HSE06 is 3.81 eV.", "The remaining notes are on the crystal's structure and ground state.", "The crystal lies 6 meV per atom above another structure of this formula, a measured one (COD 9013943) in space group R-3m.", "The magnetic order is undecided, since the lowest states are too close to rank with confidence."]}, "run_times": {"this_property": ["r²SCAN+rVV10 single point, 7 runs (18 atoms, spin-polarised): from 13 s to 21 s (both of those: 80 k-points) on 4 vCPUs (AMD EPYC), summing to 2.1 min.", "r²SCAN+rVV10 single point, 4 runs (18 atoms, 80 k-points, spin-polarised): 8 to 16 s each on 16 vCPUs (AMD EPYC), summing to 44 s.", "r²SCAN+rVV10 relaxation in a fixed cell, 4 runs (18 atoms, spin-polarised): from 11 s (16 k-points, cell with vacuum, 4 steps) to 27 s (80 k-points, 6 steps) on 16 vCPUs (AMD EPYC), summing to 71 s.", "r²SCAN+rVV10 single point with band energies, 2 runs (18 atoms, 25 k-points, spin-polarised, cell with vacuum): 26 s (bands at 50 k-points) and 31 s (bands at 31 k-points) on 16 vCPUs (AMD EPYC).", "HSE06 single point with band energies (18 atoms, 36 k-points, bands at 1 k-point, spin-polarised, cell with vacuum): 57 s on 32 vCPUs (AMD EPYC).", "HSE06 single point with band energies (18 atoms, 48 k-points, bands at 1 k-point, spin-polarised): 45 s on 16 vCPUs (AMD EPYC).", "Together these used 97 vCPU-minutes."]}}